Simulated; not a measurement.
{"formula": "Li4HoSc3Se8", "space_group": "R-3m", "property": "refractive index and optical absorption", "method": {"name": "r²SCAN by independent particles, moved to HSE06's gap, without excitons, local fields, phonons or spin–orbit coupling", "program": "our DFT code", "known_error": "We have no test with 4f electrons held in the core, and in our tests on 54 other crystals with direct gaps over 1.2 eV, it missed the refractive index measured below the gap by 3% on average."}, "notes": ["The 4f electrons of Ho are held in the core, so every transition from or to them is missing, and the real crystal can absorb light below these onsets.", "The onsets share the error of HSE06's gap. In our tests on six semiconductors with 4f electrons in the core, HSE06's gap was narrower than the measured one, mostly an edge of absorption, by 0.35 eV on average and by up to 0.6.", "The remaining notes are on the crystal's structure and ground state.", "Ho is calculated as trivalent, with its 4f electrons held in the core, so their moment and levels are left out. Its PAW file is pslibrary's, regenerated with an added f projector that was set by agreement with VASP.", "The gap in r²SCAN is typically 20 to 30% too narrow, by our tests."], "caution": "Some of these results are doubtful; see the notes after them.", "structure": {"cell": {"a": 7.811, "c": 19.26}, "sites": [["Li", "3a", 0, 0, 0], ["Li", "9e", 0.5, 0, 0], ["Ho", "3b", 0, 0, 0.5], ["Sc", "9d", 0.5, 0, 0.5], ["Se", "6c", 0, 0, 0.2465], ["Se", "18h", 0.1619, 0.8381, 0.0851]], "relaxed_in": "r²SCAN", "starting_structure": "a calculated one from the Alexandria database"}, "values": {"refractive_index_at_long_wavelengths": 2.59, "electronic_permittivity": 6.7, "refractive_index_at_589_nm": 2.84, "refractive_index_at_589_nm_by_polarisation": {"across c": 2.92, "along c": 2.66}, "birefringence_at_long_wavelengths": 0.164, "birefringence_at_589_nm": 0.263, "abbe_number": null, "onset_of_direct_absorption_at_1_per_μm_eV": 2.95, "onset_above_band_gap_eV": 0.85, "onset_of_direct_absorption_at_10_per_μm_eV": 3.08, "direct_absorption_at_589_nm_per_μm": 0.0094, "efficiency_of_an_ideal_solar_cell_0.5_μm_thick_by_direct_absorption_percent": 5.6}, "ground_state": {"method": "r²SCAN", "program": "our DFT code", "energy_above_hull_meV_per_atom": 6, "magnetic_order_without_4f_moments": "none"}, "notes_on_the_results": {"notes": ["Every transition is moved up by 0.52 eV, which makes the least direct gap 2.09 eV, as in HSE06. That is also its band gap. The calculated cell is nearly 4 copies of a smaller one, whose bands it folds together, so the least direct gap here may be an indirect gap of that smaller cell.", "The transition across r²SCAN's least direct gap, at Γ in this cell's folded zone, is weak: its Kane energy 2|p|²/m is 0.01 eV, as a mean over polarisations (0.02 across c and 0.00 along c). Several states lie at each end, and the Kane energy is summed over those at one end. The first transition at that point whose mean Kane energy is 1 eV or more lies 0.87 eV higher.", "Direct absorption that is under 1 per μm, but can still matter in a thick piece, begins at the least direct gap of 2.09 eV.", "Some polarisation reaches 1 per μm at 2.94 eV, and at 3.09 eV all of them do, a spread of 0.15 eV. By axis, it is first reached at 2.94 eV across c and 3.09 eV along c.", "Up to 9 eV, the mean ε₂, smoothed by 0.1 eV, has peaks of 13 at 3.5 eV, 9.6 at 5.2 eV and 7.0 at 8.1 eV.", "Light of 589 nm lies above the direct gap, so the index there is the real part of a complex one, which we haven't tested and which can change fast with the wavelength. The mean index rises by 0.2572 from 656 to 486 nm, for an Abbe number of 7.1, which doesn't count, since the crystal absorbs at or near those wavelengths.", "Sunlight (AM1.5G) offers 12.6 mA/cm² above the band gap of 2.09 eV, of which a film 500 nm thick on a mirror, with no reflection at its front, absorbs 3.5. With only the radiative loss of a perfect absorber with that gap, a film's efficiency would be 5.6%."]}, "run_times": {"this_property": ["Our DFT code, HSE06 single point with band energies (16 atoms, 3×3×3 k-mesh, bands at 2 k-points): 96 s on 16 vCPUs (Intel Xeon).", "Our DFT code, r²SCAN single point with independent-particle optics (16 atoms, 4×4×4 k-mesh, 177 bands, k·p interpolation between the k-points): 1.7 min on 4 vCPUs (Intel Xeon).", "Our DFT code, r²SCAN single point with independent-particle optics (16 atoms, 4×4×4 k-mesh, 1 k-point for the optics, 47 empty bands): 29 s on 4 vCPUs (Intel Xeon).", "Together these used 34 vCPU-minutes."]}}